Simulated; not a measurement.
{"formula": "Cs2KIrO6", "space_group": "Fm-3m", "property": "spin–orbit splittings at the band edges", "method": {"name": "r²SCAN with spin–orbit coupling", "program": "dft", "known_error": "In our tests on 11 semiconductors with no atom heavier than tellurium, r²SCAN's split-off energies were typically 5% under the measured ones (in Carrier and Wei, arXiv:cond-mat/0403409), while its gaps are usually too narrow, and its spin splittings have had only one test against measurement (Sakano et al., arXiv:1205.3005)."}, "notes": ["The bands, and so the gap, were made self-consistent with spin–orbit coupling, with no atom moved.", "The crystal has an inversion, which with time reversal keeps every level twofold, so no band's spins are split."], "caution": "The crystal's structure or ground state is in some doubt; see the notes after the results.", "structure": {"cell": {"a": 8.987}, "sites": [["Cs", "8c", 0.25, 0.25, 0.25], ["K", "4a", 0, 0, 0], ["Ir", "4b", 0.5, 0.5, 0.5], ["O", "24e", 0.2953, 0, 0]], "relaxed_in": "r²SCAN", "starting_structure": "a calculated one from the Alexandria database"}, "values": {"r²SCAN_gap_without_the_coupling_eV": 0.74, "r²SCAN_gap_with_the_coupling_eV": 0.68, "valence_top_at": "Γ", "conduction_bottom_at": "X", "valence_split_off_energy_eV": 0.018, "valence_spin_splitting_meV": 0, "valence_spin_splitting_coefficient_α_eV_Å": 0, "conduction_spin_splitting_meV": 0, "conduction_spin_splitting_coefficient_α_eV_Å": 0}, "ground_state": {"method": "r²SCAN", "program": "dft", "energy_above_hull_meV_per_atom": 49, "magnetic_order": "none"}, "notes_on_the_results": {"notes": ["Without the coupling, the valence edge at Γ is a threefold level. With it, the edge there is fourfold, counting spins, and a twofold level lies 18 meV lower, which is the split-off energy.", "Without the coupling, the conduction edge at X has three levels within 521 meV. With it, the second pair of levels there lies 413 meV higher than the first, and the third 815 meV higher. The closest fit to one threefold level has a split-off energy of 488 meV, with the reverse of the coupling's sign in p orbitals. That doesn't count as a value, since levels so far apart may be unrelated, and fit by chance.", "The remaining notes are on the crystal's structure and ground state.", "Another structure of this formula, one from our own calculations in space group Cm, lies 35 meV per atom below the crystal.", "In our tests on compounds of Rh, Ir, Pd, Pt or Au with oxygen or a halogen, so narrow a gap in r²SCAN was typically 45 to 65% narrower than HSE06's, which may itself be too wide."]}, "run_times": {"this_property": ["r²SCAN+SOC single point with band energies (10 atoms, 5×5×5 k-mesh, with a search for the band edges over many further k-points): 4 s on 16 vCPUs (AMD EPYC)."]}}